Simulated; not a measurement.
{"formula": "Ga8As7P", "space_group": "F-43m", "property": "surface energy and band edges", "of": {"face": "(3 1 1)", "terminations": ["As3P, with 4 Ga at 0.42 Å beneath it as cut", "4 Ga, with 4 As at 0.43 Å beneath it as cut"]}, "method": {"name": "r²SCAN on a slab", "program": "dft"}, "notes": ["The cut breaks 9.5 Ga–As (2.44 to 2.46 Å) and 1.9 Ga–P (2.40 Å) bonds per nm², for the two new faces together.", "The slab's two sides differ, so its energy and stress are their means, and any pair of numbers is in the order of the terminations.", "The slab is bare and stoichiometric. A learned potential (PET-OMat) chose its cut.", "The remaining notes are on the crystal's structure and ground state.", "The gap in r²SCAN is typically 20 to 30% too narrow, by our tests."], "caution": "Some of these results are doubtful; see the notes after them.", "values": {"mean_surface_energy_J_per_m2": null, "ionisation_energy_eV": null, "electron_affinity_eV": null}, "structure": {"cell": {"a": 11.278}, "sites": [["Ga", "16e", 0.1251, 0.1251, 0.1251], ["Ga", "16e", 0.6227, 0.6227, 0.6227], ["As", "4a", 0, 0, 0], ["As", "24g", -0.0001, 0.25, 0.25], ["P", "4b", 0.5, 0.5, 0.5]], "relaxed_in": "r²SCAN", "starting_structure": "an ordered model of a disordered alloy, made by putting other elements into a structure from the Materials Project or the Crystallography Open Database and relaxing it with the learned potential PET-OMat", "slab": {"atoms": 96, "thickness_A": 20.4, "surface_cell": {"a": 7.97, "b": 13.81, "gamma": 106.8}}}, "ground_state": {"method": "r²SCAN", "program": "dft", "energy_above_hull_meV_per_atom": 3, "magnetic_order": "none"}, "notes_on_the_results": {"notes": ["As cut, the slab has an electric field inside, from a polar cut or from charge that passes between its sides, and it wasn't relaxed. Another termination of this face needn't have one. Such a field tilts a slab's levels, and makes its energy depend on its thickness. So its figures are unreliable, and none is given as a value."], "on_the_method": {"known_error": "None applies, since it gives no value."}}, "run_times": {"this_property": ["The learned potential PET-OMat, first guess at the structure, which DFT may not use (16 atoms): 8 s on 4 vCPUs (AMD EPYC).", "The learned potential PET-OMat, screening and relaxations of candidate slabs, 4 runs (at most 128 atoms): from 94 s (1 face) to 2.9 min (7 faces) on 16 vCPUs (AMD EPYC), summing to 7.9 min.", "r²SCAN single point, 17 runs: from 13 s (32 atoms, 9 k-points, cell with vacuum) to 6.0 min (96 atoms, 28 k-points, cell with vacuum) on 16 vCPUs (AMD EPYC), summing to 26 min.", "r²SCAN single point, 7 runs: from 23 s (16 atoms, 36 k-points) to 2.9 min (16 atoms, 490 k-points) on 4 vCPUs (AMD EPYC), summing to 6.7 min.", "r²SCAN relaxation in a fixed cell, 4 runs (cell with vacuum): from 24 s (32 atoms, 9 k-points, 4 steps) to 1.7 min (80 atoms, 6 k-points, 5 steps) on 16 vCPUs (AMD EPYC), summing to 3.4 min.", "r²SCAN single point with band energies, 2 runs (cell with vacuum): 71 s (48 atoms, 9 k-points, bands at 16 k-points) and 2.9 min (80 atoms, 6 k-points, bands at 14 k-points) on 16 vCPUs (AMD EPYC).", "r²SCAN single point with band energies, 2 runs (16 atoms, bands at 1 k-point): 10 s (3×3×3 k-mesh) and 13 s (4×4×4 k-mesh) on 4 vCPUs (AMD EPYC).", "HSE06 single point (16 atoms, 4×4×4 k-mesh): 37 s on 16 vCPUs (AMD EPYC).", "HSE06 single point, 2 runs (4 k-points, cell with vacuum): 9.0 min (32 atoms) and 33 min (48 atoms) on 16 vCPUs (AMD EPYC).", "Together these used 23 vCPU-hours.", "These runs were for 6 cuts of its faces together."]}}